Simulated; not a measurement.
{"step": "Al(N(CH3)3)* → Al* + N(CH3)3*", "face": "η₂-CuAl(001)", "about": "Part of a network of reactions for the thermal atomic layer deposition of CuAl on itself. The slab was cut from the crystal at rev-vdW-DF2's lattice (a = 12.064, b = 4.085, c = 6.914 Å), and is 11.3 Å thick, with its lowest 70% of atoms held and Al and Cu outermost. That cell is monoclinic, with β = 124.9°. In rev-vdW-DF2 it had the lowest surface energy of 43 endings of 6 low-index faces that aren't polar, each in its smallest cell, at chemical potentials midway between those of the film's equilibria with its two neighbouring solids. In rev-vdW-DF2's tests of this slab with Cl, CO and an adatom, a finer k-mesh than the energies' moved an energy of adsorption by up to 0.02 eV (1.6%), a wider cell (where the site was the same) by 0.01 eV (1.1%), and more held layers by 0.05 eV (3.6%), where the percentages are of those energies' mean size. The film is taken to be this form of the crystal, though it may grow in another, or be amorphous.", "method": "Plane-wave PAW DFT in our DFT code. rev-vdW-DF2 made the structures and vibrations, from starts that learned potentials proposed, and r²SCAN+rVV10, optB88-vdW and RPBE are single points on those structures. optB88-vdW is close kin to rev-vdW-DF2, so their agreement shows little, and RPBE has no dispersion, so it binds large fragments too weakly. A star marks what is adsorbed. Each fragment is alone in its cell on a clean face, where a film that grows is crowded and rough. Energies are electronic, with no zero-point energy unless they say so. The slab is Al60Cu55, with its lowest 80 atoms held, in a cell of 1.23 nm² by 30 Å, with a dipole correction. Its k-mesh is 2×2 shifted for structures and 3×3 shifted for energies, which are extrapolated from a Gaussian smearing of 0.2 eV. Each energy had a search for lower electronic states. rev-vdW-DF2's also tested for a magnet, and the other methods have spin only where it found one. Wavenumbers are with the slab held still, so by the reduced mass the stretch of a bond to one of its atoms is too low, by up to about half where that atom is much the lighter. Reactants and products are each at their lowest found, and apart, from runs that aren't among those timed here. Atoms count as bonded within 1.22 times the sum of their covalent radii plus 0.1 Å, and hollows of different stacking aren't told apart.", "search": "The learned potential PET-MAD began 18 scans and 40 guesses with the bonds half made, and refined the lowest, which it also tried at 24 other places. Another learned potential climbed from 32 copies of the lowest tops. DFT tried 3 of the lowest paths, and a lower one may exist. Moves between sites and conformers are taken to be faster than the step. One calculator jumped between all these structures, which is the likely cause of any warning on its trajectory's energy.", "known_errors": ["Against 15 barriers of small molecules on Ru, Rh, Ir and NiAl, derived from measurements (three are those of functionals that match molecular beams, one of them RPBE), the mean absolute error was 0.41 eV (46% of the mean size) in rev-vdW-DF2, 0.50 (55%) in r²SCAN+rVV10, 0.35 (39%) in optB88-vdW and 0.16 (18%) in RPBE. On average rev-vdW-DF2 put the 7 from the gas 0.56 eV (77%) too low, the 5 splittings on the surface 0.29 eV (31%) too low and the 3 recombinations 0.28 eV (22%) too high. In rev-vdW-DF2, 29 differences between them of over 0.2 eV (0.87 on average) were 58% off, and 86% had the right sign. So rev-vdW-DF2 missed our pass mark (0.2 eV and 25%, with differences under 50% off and 85% right in sign). RPBE met it. Trends between faces are barely tested. No measured case had a halogen, a precursor or a large ligand, or was on Mo or a silicide.", "In all 26 whole reactions that were checked against tabulated enthalpies (of metal halides, carbonyls and RuO₄), all four methods put the way from the gaseous precursor to the film too far uphill, by a mean 1.6 to 1.9 eV a molecule (47% to 57% of the mean size). Their spread doesn't show this error, and how it's shared among the steps is unknown.", "A random 162 steps were searched again on PET-MAD alone, about three times as hard and from another seed. In rev-vdW-DF2 its top was over 0.1 eV lower (about 14% of a typical barrier) in 24, and that much higher in 11. Only 10 of the lower ones were converged saddles that lead to the products, and those were at most 0.5 eV lower.", "As a test of the program alone, VASP made r²SCAN+rVV10 single points on the same structures for 1099 steps of smaller fragments without spin. Its barriers differed from our DFT code's by a mean 0.004 eV (0.6% of their mean size), and by at most 0.03."], "outcome": "The top is a saddle that was converged on DFT's forces, with a negative curvature along its mode. DFT relaxations from its two sides gave the structures before and after it. Those could stop at 0.05 eV/Å, so either may be a shelf and no true minimum.", "top_above_the_reactants_eV": {"rev-vdW-DF2": 0.73, "r²SCAN+rVV10": 0.88, "optB88-vdW": 0.71, "RPBE": 0.68, "range": "0.20 eV, 27% of their mean size (0.17 eV without RPBE)"}, "reaction_energy_eV": {"rev-vdW-DF2": -0.15, "r²SCAN+rVV10": -0.11, "optB88-vdW": -0.16, "RPBE": 0.1, "range": "0.26 eV, 200% of their mean size (0.05 eV without RPBE)", "signs": "differ, but only by RPBE's"}, "rates": {"about": "By transition-state theory, at kT/h over the highest in free energy of the top and the two sides, with no tunnelling, diffusion or count of equivalent paths. Where two fragments meet, a constant is per site, and is to be multiplied by both coverages. The adsorbate's atoms vibrate harmonically on a rigid slab, with imaginary modes and those under 50 cm⁻¹ raised to that, which understates the entropy of what is loosely bound.", "°C": [200, 300, 400], "forward": {"rev-vdW-DF2_zero_point_change_to_the_top_eV": -0.06, "rev-vdW-DF2_prefactor_over_the_top_at_300_°C_per_s": "1.6e+13", "log10_rate_constant_per_s": {"rev-vdW-DF2": [6.1, 7.3, 8.3], "r²SCAN+rVV10": [4.4, 6.0, 7.1], "optB88-vdW": [6.2, 7.5, 8.4], "RPBE": [6.6, 7.8, 8.6], "range": [2.2, 1.8, 1.5], "range_without_RPBE": [1.8, 1.5, 1.3]}}, "backward": {"rev-vdW-DF2_zero_point_change_to_the_top_eV": -0.06, "rev-vdW-DF2_prefactor_over_the_top_at_300_°C_per_s": "5.0e+13", "log10_rate_constant_per_s": {"rev-vdW-DF2": [4.9, 6.5, 7.6], "r²SCAN+rVV10": [3.7, 5.5, 6.7], "optB88-vdW": [5.0, 6.5, 7.6], "RPBE": [8.1, 9.1, 9.9], "range": [4.4, 3.6, 3.2], "range_without_RPBE": [1.3, 1.0, 0.9]}}}, "in_rev-vdW-DF2": {"apart": {"Al(N(CH3)3)*": "Al to 3 Al and 2 Cu", "Al*": "Al to 3 Al and 2 Cu", "N(CH3)3*": "N to 1 Al"}, "along_the_path": {"before": {"eV_against_the_top_on_the_structures_mesh": -0.7, "parting_Al1–N6_Å": 2.1, "bonded": "Al to 3 Al and 2 Cu"}, "top": {"eV_against_the_top_on_the_structures_mesh": 0.0, "parting_Al1–N6_Å": 3.29, "bonded": "Al to 3 Al and 2 Cu"}, "after": {"eV_against_the_top_on_the_structures_mesh": -0.17, "parting_Al1–N6_Å": 3.55, "bonded": "Al to 3 Al and 2 Cu; N to 1 Al"}}, "at_the_top": {"bonds_to_the_slab_Å": {"Al1–Al(s)": [2.6, 2.61, 2.63], "Al1–Cu(s)": [2.66, 2.81]}, "own_bonds_Å": {"C2–N6": 1.46, "N6–C7": 1.46, "N6–C11": 1.46}, "bader_charge_e": 0.26, "bader_charges_e": {"Al1": 0.29, "C2": 0.33, "N6": -0.97, "C7": 0.33, "C11": 0.33}, "work_function_eV": {"clean": 4.09, "with_it": 3.84}, "d_band_centre_of_the_bonded_atoms_when_clean_eV": -3.59, "largest_move_of_a_slab_atom_Å": 0.4, "wavenumbers_cm-1": "38i 32 44 59 81 93 200 201 220 249 265 274 367 413 417 814 1025 1026 1034 1076 1080 1163 1254 1258 1387 1389 1415 1422 1426 1427 1440 1449 1454 2820 2827 2837 2948 2956 2960 2994 3003 3006", "structure_Å": "Al1 0.00 0.00 1.48; C2 1.49 -1.49 4.42; H3 0.64 -0.79 4.50; H4 1.10 -2.47 4.11; H5 1.95 -1.59 5.43; N6 2.44 -1.00 3.44; C7 2.91 0.34 3.75; H8 2.06 1.03 3.82; H9 3.58 0.70 2.95; H10 3.47 0.37 4.72; C11 3.56 -1.93 3.29; H12 4.25 -1.56 2.52; H13 3.19 -2.92 2.98; H14 4.13 -2.05 4.24; Cu(s) -0.04 -0.10 -1.33; Al(s) 1.17 1.94 0.19; Cu(s) -1.11 -1.93 0.02; Al(s) -2.23 0.36 0.18; Al(s) 1.41 -1.77 0.15"}}, "run_times": ["a search for a fragment's poses with the learned potential PET-MAD (129 atoms): 766 s on 16 vCPUs (AMD EPYC).", "a search for a step's saddles with the learned potential PET-MAD (129 atoms): 1,874 s on 16 vCPUs (Intel Xeon).", "rev-vdW-DF2 search for a saddle and its ends in our DFT code, with the learned potential PET-MAD choosing the steps, 2 runs (129 atoms): 1,040 to 1,676 s each on 16 vCPUs (Intel Xeon).", "rev-vdW-DF2 relaxation of a slab in our DFT code (115 atoms): 109 s on 16 vCPUs (Intel Xeon).", "rev-vdW-DF2 single point on a slab in our DFT code, with a search for lower electronic states, 3 runs (115 to 129 atoms): 36 to 611 s each on 16 vCPUs (AMD EPYC).", "r²SCAN+rVV10 single point on a slab in our DFT code, with a search for lower electronic states, 2 runs (115 to 129 atoms): 228 to 235 s each on 16 vCPUs (AMD EPYC).", "optB88-vdW single point on a slab in our DFT code, with a search for lower electronic states, 2 runs (115 to 129 atoms): 89 to 135 s each on 16 vCPUs (AMD EPYC, Intel Xeon).", "RPBE single point on a slab in our DFT code, with a search for lower electronic states, 2 runs (115 to 129 atoms): 85 to 285 s each on 16 vCPUs (AMD EPYC, Intel Xeon).", "searches for saddles and their ends with a learned potential, and not DFT (129 atoms): 30 s on one shared H100.", "rev-vdW-DF2 force constants of an adsorbate by finite differences in our DFT code, 3 runs (129 atoms): 616 to 2,493 s each on 16 vCPUs (AMD EPYC, Intel Xeon)."]}